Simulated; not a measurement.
{"material": "amorphous Fe₅₆Co₂₄B₂₀", "nominal_atomic_percent": {"B": 20.0, "Co": 24.0, "Fe": 56.0}, "how_its_cells_were_made": "The learned potential PET-OMat-S 1.0 cooled 4 melts of about 100 atoms (starting temperature 2500 to 2800 K) at 68 to 78 K/ps, with its pressure corrected to DFT's, to 45% of their starting temperature, and then to 300 K in a few ps. VASP, in r²SCAN at one k-point, with collinear spin from a ferromagnetic start, then relaxed each glass's atoms and volume at 0 K. So fast a quench leaves more disorder than a real glass has, and the composition may really crystallise or unmix.", "cell": "Number 4 of 4. One cell's values scatter about the glass's.", "atoms_in_the_cell": {"B": 20, "Co": 24, "Fe": 56}, "structure": {"method": "A learned potential's quench, relaxed in r²SCAN by VASP.", "cubic_cell_side_angstrom": 10.12, "positions_angstrom": {"B": [[2.23, 0.87, 4.11], [5.24, 9.74, 3.97], [5.59, 3.04, 4.94], [6.36, 7.92, 9.6], [7.13, 2.75, 5.71], [3.9, 0.6, 0.59], [6.35, 1.54, 8.66], [3.28, 9.58, 7.63], [2.48, 3.74, 7.19], [5.39, 4.84, 4.52], [0.7, 7.86, 6.07], [6.45, 1.93, 2.24], [9.74, 2.52, 7.01], [7.95, 5.46, 2.48], [7.03, 10.04, 6.13], [7.39, 5.94, 6.93], [0.31, 5.45, 8.88], [0.81, 3.53, 3.92], [2.62, 0.12, 5.75], [9.12, 2.82, 0.95]], "Co": [[4.63, 0.83, 2.42], [8.4, 1.72, 2.55], [2.67, 2.82, 3.25], [7.75, 7.55, 8.25], [3.22, 4.76, 1.39], [0.47, 1.54, 3.41], [6.99, 9.99, 2.34], [5.63, 1.89, 6.8], [3.29, 8.86, 1.07], [4.83, 7.0, 0.48], [9.56, 5.22, 4.57], [5.66, 9.53, 0.44], [6.92, 8.76, 4.55], [5.89, 5.86, 8.48], [4.83, 8.12, 8.27], [0.17, 0.78, 6.31], [1.35, 8.11, 2.6], [5.18, 4.5, 0.29], [6.03, 4.49, 6.42], [3.29, 9.19, 3.92], [5.22, 8.38, 2.49], [1.74, 4.72, 5.34], [3.58, 5.85, 8.96], [3.85, 3.57, 5.68]], "Fe": [[0.92, 9.41, 4.62], [4.32, 3.56, 8.25], [9.34, 3.85, 2.72], [7.69, 1.31, 0.17], [2.98, 8.14, 6.23], [3.1, 2.51, 0.35], [1.18, 9.23, 7.54], [9.86, 7.41, 9.11], [0.75, 8.9, 0.46], [1.22, 2.14, 8.33], [3.33, 6.93, 2.42], [8.01, 1.48, 7.22], [5.44, 2.08, 0.37], [0.48, 4.27, 7.2], [5.73, 5.64, 2.52], [4.97, 3.29, 2.8], [7.33, 6.27, 0.48], [7.27, 6.1, 4.74], [8.34, 4.09, 6.62], [1.9, 4.27, 9.28], [7.21, 3.82, 3.82], [7.39, 7.56, 2.59], [2.67, 8.06, 9.08], [0.04, 1.07, 0.64], [1.88, 6.89, 4.61], [9.17, 2.67, 4.96], [8.36, 5.3, 8.67], [3.18, 1.54, 7.17], [2.23, 0.38, 9.46], [3.51, 5.1, 3.85], [9.49, 6.4, 6.66], [2.06, 0.53, 1.98], [9.41, 0.0, 8.71], [3.93, 5.85, 6.5], [4.55, 0.55, 8.76], [9.36, 7.69, 4.36], [8.84, 8.87, 6.56], [9.53, 4.94, 0.6], [4.1, 1.41, 4.72], [6.76, 3.5, 8.71], [7.26, 3.74, 1.2], [1.58, 6.41, 0.42], [6.2, 7.54, 6.45], [8.15, 8.79, 0.39], [1.67, 6.42, 7.52], [1.09, 3.2, 1.42], [6.52, 1.26, 4.38], [1.25, 5.35, 2.77], [9.21, 3.04, 9.03], [6.78, 9.69, 8.2], [9.56, 6.97, 1.78], [9.49, 9.49, 2.45], [8.67, 0.25, 4.62], [4.81, 7.17, 4.5], [1.63, 2.36, 5.58], [4.91, 9.71, 6.11]]}}, "density": {"method": "The volume that VASP's r²SCAN gave after the learned potential's quench.", "known_error": "Against 31 measured amorphous metals it was 3% high on average, and its root-mean-square error in a change was 9%.", "g_per_cm3": 7.62}}